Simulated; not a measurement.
{"formula": "La5GaSe8", "space_group": "I-4", "property": "effective masses", "method": {"name": "r²SCAN+rVV10 without spin–orbit coupling or phonons, as the bare bands' conductivity masses, averaged over each edge's carriers at 300 K", "program": "The DFT code and BoltzTraP2 26.3.1", "known_error": "In our tests against HSE06 with spin–orbit coupling, r²SCAN's mean masses were 8% off for the electrons of 12 semiconductors and 13% off for the holes of nine, which were mostly too light."}, "notes": ["A carrier's mass is the harmonic mean over directions.", "The distance to the next band is the least at one k-point, among the states within 0.1 eV of the edge.", "Coordinates of k are in the reciprocal axes of the conventional cell.", "The remaining notes are on the crystal's structure and ground state.", "The gap in r²SCAN+rVV10 is typically 20 to 30% too narrow, by our tests."], "structure": {"cell": {"a": 9.078, "c": 9.039}, "sites": [["La", "2a", 0, 0, 0], ["La", "8g", 0.1309, 0.2482, 0.6206], ["Ga", "2c", 0, 0.5, 0.25], ["Se", "8g", 0.0747, 0.1718, 0.2983], ["Se", "8g", 0.0754, 0.321, 0.9409]], "relaxed_in": "r²SCAN+rVV10", "starting_structure": "a calculated one from the Alexandria database"}, "values": {"electron_mass_mₑ": 0.82, "electron_masses_by_direction_mₑ": {"in the ab plane": 0.75, "along c": 1.0}, "electron_density_of_states_mass_mₑ": 0.75, "effective_density_of_conduction_states_at_300_K_per_cm3": 1.6e+19, "conduction_bottom_at": "Γ", "distance_to_the_next_conduction_band_eV": 0.2, "hole_mass_mₑ": 0.8, "hole_masses_by_direction_mₑ": {"in the ab plane": 0.58, "along c": 3.6}, "hole_density_of_states_mass_mₑ": 1.5, "effective_density_of_valence_states_at_300_K_per_cm3": 4.4e+19, "valence_top_at": "zone-boundary point k = (0.5, 0.5, 0)", "distance_to_the_next_valence_band_eV": 0.76}, "ground_state": {"method": "r²SCAN+rVV10", "program": "dft", "energy_above_hull_meV_per_atom": 37, "magnetic_order": "none"}, "run_times": {"this_property": ["r²SCAN+rVV10 single point with band energies, 5 runs (14 atoms, 3×3×3 k-mesh): from 14 s (bands at 32 k-points) to 73 s (bands at 320 k-points) on 16 vCPUs (AMD EPYC), summing to 3.9 min.", "BoltzTraP2, band interpolation and Boltzmann transport (14 atoms, 5 bands, 448 irreducible k-points): 3 s on 4 vCPUs (AMD EPYC).", "Together these used 62 vCPU-minutes."]}}